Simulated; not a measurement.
{"formula": "Ba8Fe3N8", "space_group": "C2/m", "property": "magnetic ground state among collinear orders", "method": {"name": "r²SCAN", "program": "dft", "known_error": "On metals of V to Ni other than oxides and halides in our tests, it told rightly whether a magnet has a net moment or is an antiferromagnet in 82 of 96, made strong magnets' net moments 14% too large on average, and gave moments to 13 of 22 that have no magnetic order. Its competing phases and elements may have used any of our builds. Put on one zero, their energies agreed within 0.13 meV per atom in nine of ten, but about one magnetic run in fifty ended in another state."}, "notes": ["The moments are spins alone, and a site's is that within a sphere whose radius is about 0.4 of its atom's shortest bond.", "A label such as Fe1 counts that element's sites, in the structure's order.", "Plain r²SCAN's moments in the antiferromagnetic metals that we tested were about right where the measured ones are large, but 1 to 2 μB too high where those are about 2 μB or less. Plain r²SCAN also gives moments, small or large, to many metals that have no magnetic order.", "r²SCAN puts the magnetic metals Cr, Fe and Co too low in energy beside many of their compounds, so this crystal's energy above the hull may be too high."], "caution": "Some of these results are doubtful; see the notes after them.", "structure": {"cell": {"a": 19.754, "b": 5.68, "c": 7.822, "beta": 106.16}, "sites": [["Ba", "4i", 0.097, 0, 0.4582], ["Ba", "4i", 0.1672, 0, 0.9649], ["Ba", "4i", 0.2986, 0, 0.6954], ["Ba", "4i", 0.4697, 0, 0.2336], ["Fe", "2a", 0, 0, 0], ["Fe", "4i", 0.3127, 0, 0.2962], ["N", "4i", 0.0222, 0, 0.7875], ["N", "4i", 0.2302, 0, 0.3312], ["N", "4i", 0.3204, 0, 0.0844], ["N", "4i", 0.3877, 0, 0.4752]], "relaxed_in": "r²SCAN", "starting_structure": "a calculated one from the Materials Project"}, "values": {"magnetic_order": "antiferromagnetic", "kind_of_order_is_decided_in_this_method": true, "net_moment_μB_per_formula_unit": 0.0, "site_moments_μB": {"Fe1": [2.59, -2.59], "Fe2": [1.52, -1.52], "N1": [0.1, -0.1], "N2": [0.05, -0.05], "N3": [0.05, -0.05], "N4": [0.05, -0.05]}, "list_of_orders": [{"order": "the ground state's order (spins opposed in half of the Fe2–Fe2 pairs at 5.36 Å, half of the Fe1–Fe2 pairs at 5.63 Å, all at 5.95 Å and all of the Fe2–Fe2 pairs at 7.19 Å)", "energy_meV_per_magnetic_atom": -14.7}, {"order": "spins opposed in half of the Fe2–Fe2 pairs at 5.36 Å, half of the Fe1–Fe2 pairs at 5.63 Å, none at 5.95 Å and all of the Fe2–Fe2 pairs at 7.19 Å", "energy_meV_per_magnetic_atom": -12.5}, {"order": "spins opposed in half of the Fe2–Fe2 pairs at 5.36 Å, half of the Fe1–Fe2 pairs at 5.63 Å, all at 5.95 Å and none of the Fe2–Fe2 pairs at 7.19 Å", "energy_meV_per_magnetic_atom": -11.2}, {"order": "spins opposed in all of the Fe2–Fe2 pairs at 5.36 Å, all of the Fe1–Fe2 pairs at 5.63 Å, none at 5.95 Å and none of the Fe2–Fe2 pairs at 7.19 Å", "energy_meV_per_magnetic_atom": -3.9}, {"order": "parallel spins", "energy_meV_per_magnetic_atom": 0}]}, "ground_state": {"method": "r²SCAN", "program": "dft", "energy_above_hull_meV_per_atom": 38}, "notes_on_the_results": {"notes": ["By their coarse meshes of k-points, the list's energies can be several meV off.", "Spins are opposed in half of the Fe2–Fe2 pairs at 5.36 Å and in half at 5.41 Å. The spins form alternating (110) layers, 1.7 to 2.0 Å apart.", "This is the lowest state found from 19 collinear starts. The list's distances and energies, per Fe, are from rougher runs with fewer k-points, on the structure relaxed from parallel spins. With the two compared states relaxed and with the full k-points, this state lies 17.7 meV per Fe below parallel spins. The list leaves out further states, from −8.7 up.", "By our own fit to the orders' energies, the couplings compete. So a non-collinear order, which this search leaves out, may be lower.", "In its magnetic order, a distortion strains the crystal by up to 0.3% and shifts atoms by up to 0.02 Å, which is averaged out in the structure that is given.", "The ground state's bands, in r²SCAN, touch or overlap only slightly, and that functional can close a real gap."]}}